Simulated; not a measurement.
{"material": "amorphous B₃₇Al₂₉Ca₂₃Na₁₁ oxide", "family": "silicate glasses and oxynitrides", "design": {"base": "B", "second": "Na", "second_percent": 11, "third": "Al", "third_percent": 29, "fourth": "Ca", "fourth_percent": 23, "nitrogen": 0}, "nominal_atomic_percent": {"Al": 12.75, "B": 16.26, "Ca": 10.11, "Na": 4.84, "O": 56.04}, "method": "One cell of this glass, which learned potentials quenched from the melt and DFT then relaxed. One cell's values scatter about the glass's. Springs kept the hot anions from pairing. So fast a quench leaves more disorder than a real glass has, and the composition may really crystallise or unmix. VASP then calculated the cells in r²SCAN+rVV10 at one k-point, without spin. A cell counts as relaxed if no force is over 0.15 eV/Å. A learned potential proposes how the ions follow a strain or a field, and directions in which it slides are pinned. That can leave one cell's modulus a fifth too high. The moduli are Voigt's averages, an upper bound. Neighbours are counted within 1.32 times the cation's usual distance to its three nearest anions, and their means are over the cations. The mean bond length averages each kind of bond's median. The formation energy is from the elements' crystals and molecules, whose runs had their own cutoff and k-meshes, with no correction. The electrons' responses are plain r²SCAN's. The spectrum is of independent electrons on a finer mesh, with the empty bands raised by HSE06's shift. Tauc's line is fitted where α is 30,000 to 200,000 per cm, and no gap is given where it ends well below the cells' lowest transitions. The index is at 633 nm, from ε∞ in a finite field, with that spectrum's dispersion.", "check_against_measurements": {"summary": "Against measurements on dense films and bulk glasses of oxides and oxynitrides, this method's mean error, and its root-mean-square error in a change, were: density 1% low and 5% (45 cases); Young's modulus 18% low and 21% (29 cases); index 1% high and 3% (34 cases); dielectric constant κ 3% low and 37% (76 cases); Tauc gap 13% low and 23% (31 cases, and 1 with no value). Over amorphous materials of all sorts, they were 1% high and 2% for 50 bond lengths, and 1% high and 13% for 53 coordination numbers. No formation energy or thermal conductivity was compared.", "properties": {"density": {"bar": "met", "least_change_taken_as_resolved": "12%"}, "Young's modulus": {"bar": "missed, with an error in a change of 21% (23% among films), against a bar of 11% and 64% for predicting no change", "least_change_taken_as_resolved": "26%"}, "refractive index": {"bar": "missed, with an error in a change of 4.1% among films, against a bar of 3.5% and 19% for predicting no change", "least_change_taken_as_resolved": "7%"}, "dielectric constant κ": {"bar": "missed, with an error in a change of 37% (45% among films), against a bar of 15% and 90% for predicting no change", "least_change_taken_as_resolved": "57%"}, "Tauc gap": {"bar": "missed, with an error in a change of 23%, against a bar of 9% and 39% for predicting no change", "least_change_taken_as_resolved": "26%"}, "mean bond length": {"bar": "missed, with an error in a change of 2.7% among films, against a bar of 2% and 22% for predicting no change", "least_change_taken_as_resolved": "4%"}, "mean coordination number": {"bar": "missed, with an error in a change of 13% (15% among films), against a bar of 10% and 69% for predicting no change", "least_change_taken_as_resolved": "17%"}}}, "atoms_in_the_cell": {"Al": 13, "B": 16, "Ca": 10, "Na": 5, "O": 56}, "density_g_per_cm3": 2.761, "youngs_modulus_gpa": 73.735, "mean_coordination": 4.636, "mean_bond_length_angstrom": 1.99, "formation_energy_ev_per_atom": -2.941, "static_dielectric_constant": 7.991, "refractive_index": 1.632, "tauc_gap_ev": 6.028, "bulk_modulus_gpa": 68.637, "shear_modulus_gpa": 27.91, "electronic_dielectric_constant": 2.622, "hse06_gap_between_levels_at_gamma_ev": 5.839, "failures": [], "structure_from_the_learned_potential": {"cubic_cell_side_angstrom": 10.626, "positions_angstrom": {"Al": [[5.191, 3.402, 8.335], [1.571, 1.538, 3.839], [8.31, 7.602, 8.552], [5.335, 6.489, 7.766], [8.572, 8.877, 5.792], [4.246, 6.226, 2.621], [8.298, 3.456, 4.341], [2.715, 7.761, 0.38], [3.822, 10.539, 8.628], [6.853, 1.419, 2.348], [6.599, 3.196, 10.568], [0.605, 7.631, 2.681], [4.301, 0.005, 1.34]], "B": [[6.977, 9.692, 1.186], [9.124, 9.475, 10.429], [0.558, 7.957, 5.324], [2.575, 2.0, 8.155], [10.485, 3.227, 2.533], [2.152, 9.92, 2.262], [3.124, 7.693, 8.7], [3.702, 0.279, 5.8], [0.553, 3.593, 8.14], [3.748, 2.173, 10.507], [6.235, 9.187, 7.731], [9.515, 1.259, 5.591], [2.621, 4.435, 4.053], [8.215, 7.759, 2.95], [6.611, 4.708, 2.209], [6.316, 4.609, 6.08]], "Ca": [[2.111, 4.818, 0.802], [9.703, 10.398, 2.903], [8.963, 5.602, 1.109], [6.808, 1.142, 6.554], [1.088, 10.299, 6.63], [3.149, 7.143, 5.356], [4.721, 2.516, 4.193], [6.19, 7.126, 0.22], [8.654, 4.252, 7.917], [0.384, 1.707, 0.064]], "Na": [[2.665, 5.158, 7.586], [0.288, 7.024, 8.257], [5.781, 9.379, 4.033], [6.606, 6.455, 4.306], [0.346, 4.956, 5.339]], "O": [[7.501, 2.17, 0.953], [7.908, 8.339, 4.171], [1.081, 9.33, 2.808], [4.848, 2.986, 10.312], [1.871, 3.135, 7.874], [9.415, 8.823, 9.253], [5.662, 3.459, 6.474], [10.304, 2.903, 8.892], [7.786, 9.138, 0.214], [1.311, 7.033, 1.222], [8.868, 7.54, 6.925], [5.619, 10.201, 8.357], [4.039, 6.691, 0.926], [9.901, 10.314, 0.499], [8.822, 0.124, 6.005], [0.263, 4.809, 7.594], [2.777, 5.263, 2.943], [4.948, 0.61, 5.366], [0.011, 3.99, 1.397], [0.916, 7.043, 4.32], [2.566, 0.78, 5.18], [3.312, 8.875, 9.394], [9.98, 3.71, 3.715], [3.001, 9.286, 1.37], [7.27, 7.176, 2.18], [7.173, 2.119, 3.924], [1.296, 7.964, 6.462], [7.585, 4.595, 5.574], [2.534, 0.555, 2.541], [8.938, 2.469, 5.88], [2.726, 4.91, 5.304], [7.495, 10.382, 2.259], [3.81, 7.343, 7.569], [5.404, 4.856, 2.848], [5.114, 1.204, 2.337], [3.959, 0.759, 10.389], [0.275, 1.879, 2.475], [4.912, 5.109, 8.68], [2.051, 0.795, 8.514], [6.857, 9.291, 6.539], [0.082, 1.09, 4.916], [2.427, 3.091, 3.78], [6.697, 4.791, 0.803], [4.526, 7.491, 3.742], [5.642, 9.46, 1.053], [2.532, 2.677, 0.118], [8.343, 6.146, 9.496], [5.738, 5.863, 6.216], [2.323, 6.827, 9.394], [6.403, 7.856, 8.413], [10.276, 8.934, 5.091], [3.451, 10.064, 6.863], [6.895, 3.087, 8.82], [9.508, 7.694, 2.445], [3.965, 2.043, 8.038], [7.761, 4.534, 2.893]]}}, "structure_relaxed_by_dft": {"cubic_cell_side_angstrom": 10.519, "positions_angstrom": {"Al": [[5.122, 3.359, 8.239], [1.562, 1.521, 3.813], [8.222, 7.525, 8.461], [5.282, 6.444, 7.666], [8.457, 8.797, 5.745], [4.201, 6.17, 2.583], [8.251, 3.432, 4.305], [2.667, 7.686, 0.356], [3.763, 10.433, 8.575], [6.843, 1.389, 2.311], [6.569, 3.135, 10.431], [0.592, 7.555, 2.665], [4.259, 10.517, 1.346]], "B": [[6.916, 9.558, 1.128], [9.084, 9.357, 10.301], [0.517, 7.859, 5.296], [2.515, 1.973, 8.072], [10.402, 3.191, 2.499], [2.152, 9.817, 2.259], [3.052, 7.6, 8.593], [3.675, 0.257, 5.759], [0.521, 3.565, 8.057], [3.708, 2.156, 10.402], [6.158, 9.114, 7.672], [9.431, 1.28, 5.598], [2.593, 4.414, 4.024], [8.104, 7.706, 2.907], [6.565, 4.654, 2.185], [6.213, 4.578, 5.984]], "Ca": [[2.105, 4.794, 0.744], [9.606, 10.28, 2.913], [8.911, 5.571, 1.077], [6.748, 1.163, 6.599], [1.045, 10.179, 6.592], [3.12, 7.135, 5.295], [4.69, 2.498, 4.151], [6.112, 6.998, 0.171], [8.552, 4.23, 7.808], [0.383, 1.661, 0.046]], "Na": [[2.634, 5.119, 7.502], [0.257, 6.947, 8.22], [5.728, 9.346, 3.998], [6.543, 6.412, 4.252], [0.344, 4.919, 5.312]], "O": [[7.498, 2.119, 0.909], [7.793, 8.292, 4.124], [1.095, 9.24, 2.846], [4.815, 2.958, 10.209], [1.826, 3.102, 7.751], [9.386, 8.723, 9.111], [5.554, 3.428, 6.379], [10.164, 2.868, 8.805], [7.729, 9.019, 0.145], [1.253, 6.977, 1.182], [8.742, 7.42, 6.827], [5.559, 10.124, 8.319], [3.981, 6.592, 0.884], [9.858, 10.169, 0.507], [8.753, 0.145, 6.047], [0.238, 4.795, 7.538], [2.725, 5.232, 2.902], [4.917, 0.619, 5.343], [0.028, 3.943, 1.358], [0.876, 6.944, 4.294], [2.533, 0.724, 5.127], [3.223, 8.775, 9.311], [9.931, 3.682, 3.694], [2.978, 9.165, 1.364], [7.175, 7.095, 2.134], [7.191, 2.052, 3.888], [1.251, 7.87, 6.44], [7.487, 4.568, 5.497], [2.556, 0.562, 2.502], [8.869, 2.499, 5.888], [2.717, 4.902, 5.267], [7.441, 10.235, 2.208], [3.764, 7.273, 7.479], [5.357, 4.801, 2.836], [5.107, 1.198, 2.307], [3.902, 0.744, 10.296], [0.273, 1.832, 2.446], [4.902, 5.07, 8.602], [1.982, 0.777, 8.456], [6.765, 9.224, 6.474], [0.086, 1.104, 4.896], [2.415, 3.065, 3.768], [6.641, 4.72, 0.778], [4.485, 7.457, 3.674], [5.58, 9.341, 1.0], [2.492, 2.67, 0.085], [8.257, 6.071, 9.399], [5.63, 5.828, 6.11], [2.268, 6.709, 9.28], [6.334, 7.782, 8.337], [10.151, 8.859, 5.042], [3.419, 9.931, 6.822], [6.826, 2.985, 8.677], [9.4, 7.66, 2.411], [3.908, 2.0, 7.965], [7.722, 4.483, 2.856]]}}, "run_times": ["melt and quench on the learned potential PET-MAD-S 1.6 (with VASP's single points, to correct its pressure), 6 runs (96 to 100 atoms): 6,639 to 7,620 s each on 4 vCPUs (AMD EPYC).", "r²SCAN+rVV10 relaxation in VASP, 6 runs (96 to 100 atoms): 427 to 1,472 s each on 16 vCPUs (AMD EPYC, Intel Xeon).", "r²SCAN response to a field in VASP, 4 runs (100 atoms): 1,043 to 1,818 s each on 16 vCPUs (AMD EPYC, Intel Xeon).", "r²SCAN+rVV10 force constants in VASP, 4 runs (100 atoms): 895 to 1,377 s each on 16 vCPUs (AMD EPYC, Intel Xeon).", "r²SCAN+rVV10 elastic constants in VASP, 6 runs (96 to 100 atoms): 1,303 to 2,467 s each on 16 vCPUs (AMD EPYC, Intel Xeon).", "HSE06 levels in VASP, 4 runs (100 atoms): 169 to 183 s each on 16 vCPUs (AMD EPYC).", "r²SCAN optical spectrum in VASP, 4 runs (100 atoms): 666 to 935 s each on 16 vCPUs (AMD EPYC)."]}